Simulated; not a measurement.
{"material": "amorphous Si₅₃Ge₃₀Al₁₇ oxide", "family": "silicate glasses and oxynitrides", "design": {"base": "Si", "second": "Ge", "second_percent": 30, "third": "Al", "third_percent": 17, "fourth": null, "fourth_percent": 0, "nitrogen": 0}, "nominal_atomic_percent": {"Al": 5.83, "Ge": 10.29, "O": 65.69, "Si": 18.18}, "method": "One cell of this glass, which learned potentials quenched from the melt and DFT then relaxed. One cell's values scatter about the glass's. Springs kept the hot anions from pairing. So fast a quench leaves more disorder than a real glass has, and the composition may really crystallise or unmix. VASP then calculated the cells in r²SCAN+rVV10 at one k-point, without spin. A cell counts as relaxed if no force is over 0.15 eV/Å. A learned potential proposes how the ions follow a strain or a field, and directions in which it slides are pinned. That can leave one cell's modulus a fifth too high. The moduli are Voigt's averages, an upper bound. Neighbours are counted within 1.32 times the cation's usual distance to its three nearest anions, and their means are over the cations. The mean bond length averages each kind of bond's median. The formation energy is from the elements' crystals and molecules, whose runs had their own cutoff and k-meshes, with no correction. The electrons' responses are plain r²SCAN's. The spectrum is of independent electrons on a finer mesh, with the empty bands raised by HSE06's shift. Tauc's line is fitted where α is 30,000 to 200,000 per cm, and no gap is given where it ends well below the cells' lowest transitions. The index is at 633 nm, from ε∞ in a finite field, with that spectrum's dispersion.", "check_against_measurements": {"summary": "Against measurements on dense films and bulk glasses of oxides and oxynitrides, this method's mean error, and its root-mean-square error in a change, were: density 1% low and 5% (45 cases); Young's modulus 18% low and 21% (29 cases); index 1% high and 3% (34 cases); dielectric constant κ 3% low and 37% (76 cases); Tauc gap 13% low and 23% (31 cases, and 1 with no value). Over amorphous materials of all sorts, they were 1% high and 2% for 50 bond lengths, and 1% high and 13% for 53 coordination numbers. No formation energy or thermal conductivity was compared.", "properties": {"density": {"bar": "met", "least_change_taken_as_resolved": "12%"}, "Young's modulus": {"bar": "missed, with an error in a change of 21% (23% among films), against a bar of 11% and 64% for predicting no change", "least_change_taken_as_resolved": "26%"}, "refractive index": {"bar": "missed, with an error in a change of 4.1% among films, against a bar of 3.5% and 19% for predicting no change", "least_change_taken_as_resolved": "7%"}, "dielectric constant κ": {"bar": "missed, with an error in a change of 37% (45% among films), against a bar of 15% and 90% for predicting no change", "least_change_taken_as_resolved": "57%"}, "Tauc gap": {"bar": "missed, with an error in a change of 23%, against a bar of 9% and 39% for predicting no change", "least_change_taken_as_resolved": "26%"}, "mean bond length": {"bar": "missed, with an error in a change of 2.7% among films, against a bar of 2% and 22% for predicting no change", "least_change_taken_as_resolved": "4%"}, "mean coordination number": {"bar": "missed, with an error in a change of 13% (15% among films), against a bar of 10% and 69% for predicting no change", "least_change_taken_as_resolved": "17%"}}}, "atoms_in_the_cell": {"Al": 6, "Ge": 10, "O": 67, "Si": 19}, "density_g_per_cm3": 2.645, "youngs_modulus_gpa": 59.401, "mean_coordination": 3.971, "mean_bond_length_angstrom": 1.672, "formation_energy_ev_per_atom": -2.596, "bulk_modulus_gpa": 32.546, "shear_modulus_gpa": 24.837, "failures": [], "structure_from_the_learned_potential": {"cubic_cell_side_angstrom": 11.647, "positions_angstrom": {"Al": [[1.892, 1.172, 2.77], [4.135, 2.679, 2.225], [9.529, 11.573, 7.368], [0.347, 5.295, 3.474], [6.495, 9.728, 10.964], [3.864, 5.451, 11.069]], "Ge": [[7.249, 4.487, 3.05], [5.311, 10.353, 5.314], [7.959, 7.142, 7.485], [10.654, 3.809, 5.849], [11.082, 6.98, 7.045], [0.86, 1.237, 6.781], [1.403, 9.669, 2.306], [10.917, 8.258, 4.258], [3.674, 5.886, 8.225], [7.099, 0.758, 9.244]], "O": [[1.672, 5.108, 4.559], [2.124, 0.703, 5.674], [8.695, 10.34, 6.609], [2.38, 5.794, 7.049], [0.36, 6.634, 8.452], [2.178, 11.184, 2.453], [1.157, 11.006, 10.021], [0.046, 8.107, 5.869], [4.061, 6.282, 0.88], [6.93, 10.162, 4.717], [4.243, 5.046, 5.443], [0.451, 6.413, 11.088], [6.043, 10.978, 0.414], [7.864, 5.434, 7.218], [4.568, 7.385, 8.15], [11.032, 6.72, 3.512], [5.783, 0.977, 8.065], [6.347, 10.697, 9.38], [2.503, 8.368, 2.669], [7.761, 5.137, 4.594], [3.892, 2.559, 6.187], [5.376, 8.483, 10.558], [4.812, 0.355, 5.15], [10.891, 3.808, 4.045], [5.191, 5.86, 10.025], [8.153, 9.249, 11.133], [6.884, 1.505, 10.773], [7.675, 1.055, 1.575], [2.473, 2.282, 1.464], [0.402, 1.498, 3.572], [9.6, 7.012, 10.236], [1.678, 1.28, 8.302], [3.334, 1.842, 3.664], [0.829, 3.289, 11.294], [9.348, 1.683, 3.51], [10.85, 2.627, 1.559], [6.449, 5.642, 2.061], [8.499, 3.696, 2.084], [2.662, 1.381, 10.672], [7.112, 7.482, 8.941], [9.6, 7.697, 7.591], [10.114, 7.679, 0.77], [0.016, 9.56, 3.37], [10.288, 4.831, 0.185], [0.674, 4.754, 1.879], [5.118, 10.128, 7.054], [11.111, 0.235, 6.864], [0.28, 2.879, 6.541], [2.913, 7.372, 5.106], [6.343, 3.563, 6.239], [9.001, 3.305, 6.144], [4.499, 4.365, 7.974], [4.25, 9.454, 4.314], [1.523, 8.487, 9.92], [4.663, 6.991, 3.29], [3.634, 11.229, 8.981], [7.319, 8.083, 6.166], [5.188, 1.772, 1.214], [2.631, 6.039, 9.747], [0.953, 9.54, 0.634], [6.734, 2.774, 3.462], [4.332, 4.323, 2.645], [9.261, 8.81, 4.473], [10.757, 5.478, 6.217], [10.709, 9.465, 10.469], [3.458, 3.803, 11.247], [8.689, 0.785, 8.596]], "Si": [[5.589, 7.334, 9.474], [2.339, 2.714, 11.514], [7.729, 4.361, 6.029], [8.121, 9.337, 5.484], [2.287, 0.375, 9.486], [11.498, 3.914, 0.796], [4.771, 3.878, 6.447], [3.596, 8.067, 3.822], [1.206, 6.921, 9.772], [4.804, 5.803, 2.2], [10.504, 6.379, 11.461], [0.67, 9.632, 10.717], [2.777, 5.804, 5.465], [10.784, 2.349, 3.145], [5.092, 11.133, 8.306], [9.526, 8.479, 11.057], [3.557, 1.343, 5.211], [6.363, 0.883, 0.6], [8.054, 2.187, 2.629]]}}, "structure_relaxed_by_dft": {"cubic_cell_side_angstrom": 11.612, "positions_angstrom": {"Al": [[1.891, 1.169, 2.768], [4.105, 2.686, 2.224], [9.496, 11.536, 7.327], [0.354, 5.269, 3.451], [6.457, 9.715, 10.934], [3.866, 5.436, 11.037]], "Ge": [[7.233, 4.491, 3.061], [5.309, 10.322, 5.287], [7.936, 7.128, 7.469], [10.635, 3.8, 5.832], [11.059, 6.968, 7.029], [0.869, 1.219, 6.737], [1.4, 9.642, 2.288], [10.903, 8.241, 4.249], [3.649, 5.864, 8.197], [7.079, 0.783, 9.212]], "O": [[1.678, 5.064, 4.532], [2.138, 0.663, 5.642], [8.654, 10.3, 6.587], [2.351, 5.763, 7.027], [0.348, 6.577, 8.443], [2.185, 11.155, 2.416], [1.143, 10.975, 9.986], [0.073, 8.1, 5.861], [4.037, 6.281, 0.88], [6.915, 10.116, 4.666], [4.245, 5.031, 5.446], [0.44, 6.387, 11.073], [6.006, 10.966, 0.415], [7.842, 5.411, 7.233], [4.548, 7.361, 8.121], [11.035, 6.708, 3.489], [5.756, 0.991, 8.035], [6.338, 10.677, 9.351], [2.48, 8.328, 2.661], [7.744, 5.136, 4.607], [3.864, 2.545, 6.183], [5.324, 8.482, 10.525], [4.833, 0.368, 5.127], [10.861, 3.802, 4.02], [5.196, 5.851, 10.008], [8.108, 9.222, 11.106], [6.85, 1.533, 10.741], [7.656, 1.072, 1.567], [2.452, 2.278, 1.461], [0.409, 1.49, 3.585], [9.551, 6.975, 10.2], [1.678, 1.276, 8.266], [3.331, 1.837, 3.652], [0.824, 3.267, 11.233], [9.32, 1.671, 3.519], [10.825, 2.592, 1.551], [6.43, 5.626, 2.047], [8.493, 3.699, 2.103], [2.666, 1.369, 10.638], [7.087, 7.503, 8.917], [9.575, 7.693, 7.568], [10.06, 7.642, 0.776], [0.028, 9.56, 3.373], [10.238, 4.791, 0.176], [0.675, 4.727, 1.855], [5.121, 10.095, 7.027], [11.071, 0.23, 6.803], [0.313, 2.873, 6.5], [2.902, 7.339, 5.095], [6.329, 3.535, 6.235], [8.984, 3.286, 6.133], [4.476, 4.339, 7.974], [4.213, 9.441, 4.305], [1.515, 8.456, 9.88], [4.661, 6.988, 3.285], [3.624, 11.181, 8.951], [7.286, 8.04, 6.131], [5.166, 1.8, 1.215], [2.626, 6.015, 9.733], [0.927, 9.492, 0.627], [6.711, 2.777, 3.47], [4.302, 4.328, 2.649], [9.24, 8.764, 4.452], [10.728, 5.474, 6.182], [10.662, 9.421, 10.424], [3.454, 3.794, 11.225], [8.671, 0.786, 8.562]], "Si": [[5.566, 7.329, 9.449], [2.334, 2.7, 11.473], [7.712, 4.343, 6.035], [8.096, 9.295, 5.455], [2.284, 0.367, 9.449], [11.459, 3.881, 0.778], [4.76, 3.851, 6.447], [3.577, 8.048, 3.815], [1.197, 6.888, 9.756], [4.788, 5.8, 2.196], [10.452, 6.344, 11.429], [0.656, 9.601, 10.672], [2.769, 5.77, 5.448], [10.755, 2.335, 3.142], [5.084, 11.102, 8.278], [9.476, 8.445, 11.023], [3.561, 1.331, 5.194], [6.338, 0.905, 0.599], [8.031, 2.188, 2.639]]}}, "run_times": ["melt and quench on the learned potential PET-MAD-S 1.6 (with VASP's single points, to correct its pressure), 6 runs (99 to 102 atoms): 8,138 to 25,279 s each on 4 vCPUs (AMD EPYC).", "r²SCAN+rVV10 relaxation in VASP, 6 runs (99 to 102 atoms): 574 to 2,256 s each on 16 vCPUs (AMD EPYC).", "r²SCAN response to a field in VASP, 4 runs (99 to 102 atoms): 1,251 to 2,452 s each on 16 vCPUs (AMD EPYC, Intel Xeon).", "r²SCAN+rVV10 force constants in VASP, 4 runs (99 to 102 atoms): 910 to 1,318 s each on 16 vCPUs (AMD EPYC, Intel Xeon).", "r²SCAN+rVV10 elastic constants in VASP, 6 runs (99 to 102 atoms): 1,724 to 3,126 s each on 16 vCPUs (AMD EPYC, Intel Xeon).", "HSE06 levels in VASP, 4 runs (99 to 102 atoms): 169 to 245 s each on 16 vCPUs (AMD EPYC, Intel Xeon).", "r²SCAN optical spectrum in VASP, 4 runs (99 to 102 atoms): 414 to 782 s each on 16 vCPUs (AMD EPYC, Intel Xeon).", "r²SCAN response to a field in VASP (again, by damped steps, as the Born charges had missed their sum rule), 3 runs (99 to 102 atoms): 2,158 to 5,133 s each on 16 vCPUs (AMD EPYC)."]}